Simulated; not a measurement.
{"formula": "RuP4", "space_group": "P-1", "property": "relaxed structure and ground state", "method": {"name": "vdW-DF2", "program": "VASP 6.6.1", "in_general": "The crystal is relaxed with density functional theory in VASP, a plane-wave PAW code, using vdW-DF2, a nonlocal van der Waals functional, with spin. DFT starts from a learned potential's guess (PET-MAD or PET-OMat) where that lies near the starting structure, and from the starting structure too where the guess goes far. A few collinear magnetic orders are tried wherever a moment survives, and the relaxation keeps the starting symmetry unless such an order lowers it. All this is at 0 K, for perfectly ordered crystals, without zero-point energy, spin–orbit coupling or a Hubbard U. VASP gives the energies, forces and stresses, and our own optimiser moves the atoms and the cell, with the stress corrected for the finite cutoff."}, "values": {"volume_Å3_per_atom": 17.25, "density_g_per_cm3": 4.33, "formation_energy_eV_per_atom": -0.329, "band_gap_eV": 1.02, "least_direct_gap_eV": 1.17, "magnetic_order": "none"}, "structure": {"cell": {"a": 4.894, "b": 7.402, "c": 7.804, "alpha": 110.93, "beta": 90.36, "gamma": 100.66}, "sites": [["Ru", "1a", 0, 0, 0], ["Ru", "2i", 0.0565, 0.6258, 0.3302], ["P", "2i", 0.1828, 0.162, 0.7845], ["P", "2i", 0.2099, 0.7049, 0.8771], ["P", "2i", 0.2756, 0.4269, 0.4491], ["P", "2i", 0.3413, 0.9159, 0.5631], ["P", "2i", 0.3915, 0.1712, 0.2329], ["P", "2i", 0.4015, 0.632, 0.0982]], "relaxed_in": "vdW-DF2", "starting_structure": "a measured one from the Crystallography Open Database", "before_relaxation": {"space_group": "P-1", "cell": {"a": 4.713, "b": 7.145, "c": 7.519, "alpha": 111.08, "beta": 90.35, "gamma": 100.48}, "sites": [["Ru", "1a", 0, 0, 0], ["Ru", "2i", 0.0583, 0.6206, 0.3286], ["P", "2i", 0.178, 0.1622, 0.7852], ["P", "2i", 0.2048, 0.7039, 0.8751], ["P", "2i", 0.2729, 0.4271, 0.4511], ["P", "2i", 0.3405, 0.9144, 0.563], ["P", "2i", 0.3914, 0.1679, 0.2315], ["P", "2i", 0.4021, 0.6317, 0.099]]}}, "measured": ["Measured at an unlisted temperature: a = 4.713 Å, b = 7.145 Å, c = 7.519 Å, α = 111.08°, β = 90.35° and γ = 100.48° (Braun and Jeitschko, Zeitschrift für anorganische und allgemeine Chemie 445, 157, 1978; COD 1534314). The relaxed volume is 11.7% larger. In the measured cell, the relaxed fractional coordinates put every atom within 0.04 Å of its measured place."], "notes_on_the_results": {"notes": ["Relaxed RuP₄: space group P-1, 15 atoms in the primitive cell, 17.25 Å³ per atom, 4.33 g/cm³", "Neighbours: Ru1 and Ru2 have 6 P at 2.39 to 2.51 Å [RuP₆ octahedron, angles 79 to 99°]. P1, P2 and P3 have 2 P at 2.21 to 2.30 Å and 2 Ru at 2.39 to 2.51 Å. P4, P5 and P6 have 3 P at 2.21 to 2.38 Å and 1 Ru at 2.44 to 2.49 Å. The shortest Ru–Ru distance is 3.74 Å.", "Formation energy: −0.329 eV per atom, from hcp Ru (space group P6_3/mmc) and black P (space group Cmce; measured enthalpies usually start from red P or else from white P, which lies higher).", "Magnetism: no moments survive from a start with parallel spins.", "Band gap (vdW-DF2): 1.02 eV, indirect, from a point near k = (−0.22, 0.34, 0.2) to a point near k = (−0.2, 0.08, 0.38). At their nearest, the two edges' k-points lie 0.23 Å⁻¹ apart. The least direct gap is 1.17 eV, at a point near k = (−0.23, 0.22, 0.26). Here k is in the reciprocal axes of the conventional cell."]}, "run_times": {"this_calculation": ["VASP, vdW-DF2 single point, 2 runs (15 atoms): 57 s (24 k-points, spin-polarised, light settings) and 99 s (80 k-points) on 32 vCPUs.", "The learned potential PET-OMat, finite-difference Hessian to precondition DFT's relaxation (15 atoms): 16 s on 4 vCPUs (AMD EPYC).", "VASP, vdW-DF2 relaxation (15 atoms, 24 k-points, 4 steps): 1.7 min on 32 vCPUs (AMD EPYC).", "VASP, vdW-DF2 single point with band energies (15 atoms, 45 k-points, bands at 291 k-points): 3.7 min on 32 vCPUs (AMD EPYC).", "Together these used 4.3 vCPU-hours."]}}